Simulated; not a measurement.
{"formula": "HoCo3Cu2", "space_group": "P6/mmm", "property": "plasma frequency and Fermi velocity", "method": {"name": "r²SCAN", "program": "Our DFT code and BoltzTraP2 26.3.1", "known_error": "In our tests on 28 metals, its plasma frequencies missed the measured ones by 13% in the median and were mostly too high, most of all in the magnets Fe and FeSn, at 1.7 and 2.6 times the measured."}, "notes": ["BoltzTraP2 interpolated the bands from 675 irreducible k-points. The sums over the Fermi surface are at 300 K, without spin–orbit coupling. The plasma frequency is Drude's, unscreened. All electrons are taken to have one mean free path λ, which isn't calculated. Correlations that make electrons heavier are left out.", "These are the figures of the magnetic order that is given, and can change much with that order.", "The remaining notes are on the crystal's structure and ground state.", "Ho is calculated as trivalent, with its 4f electrons held in the core, so their moment and levels are left out. Its PAW file is pslibrary's, regenerated with an added f projector that was set by agreement with VASP.", "r²SCAN puts the magnetic metals Cr, Fe and Co too low in energy beside many of their compounds, so one that has been made can seem unstable, most of all where that element is among its competing phases.", "r²SCAN can give a metal moments that are too large, or that the real one lacks, and can choose the wrong order."], "structure": {"cell": {"a": 4.844, "c": 4.105}, "sites": [["Ho", "1a", 0, 0, 0], ["Co", "3g", 0.5, 0, 0.5], ["Cu", "2c", "1/3", "2/3", 0]], "relaxed_in": "r²SCAN", "starting_structure": "a calculated one from the Materials Project"}, "values": {"plasma_frequency_eV": 3.37, "rms_fermi_velocity_1e5_m_per_s": 3.78, "resistivity_times_mean_free_path_1e-16_ohm_m2": 17.7, "lowest_plasma_frequency_eV": 3.24, "highest_plasma_frequency_eV": 3.43, "resistivity_times_mean_free_path_along_best_axis_1e-16_ohm_m2": 16.1, "resistivity_times_mean_free_path_along_worst_axis_1e-16_ohm_m2": 18.6}, "ground_state": {"method": "r²SCAN", "program": "our DFT code", "energy_above_hull_meV_per_atom": 41, "magnetic_order_without_4f_moments": "antiferromagnetic"}, "notes_on_the_results": {"notes": ["The plasma frequency is 3.43 eV in the ab plane and 3.24 along c, with a root mean square of 3.37. On their own k-mesh, these sums have 0.42 states per eV and atom at the Fermi level.", "The resistivity times λ is 18.6 × 10⁻¹⁶ Ω m² in the ab plane and 16.1 along c, with a harmonic mean of 17.7."]}, "run_times": {"this_property": ["Our DFT code, r²SCAN single point with band energies, 8 runs (12 atoms, 600 k-points, spin-polarised): from 19 s (bands at 56 k-points) to 48 s (bands at 320 k-points) on 16 vCPUs, summing to 4.6 min.", "BoltzTraP2, band interpolation and Boltzmann transport, 4 runs (12 atoms, 20 bands): from 6 s (56 irreducible k-points) to 13 s (675 irreducible k-points) on 4 vCPUs (AMD EPYC), summing to 34 s.", "Together these used 76 vCPU-minutes."]}}